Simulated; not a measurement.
{"formula": "Y2UO6", "space_group": "Immm", "property": "relaxed structure and formation energy", "method": {"name": "r²SCAN", "program": "dft", "known_error": "On compounds of Pa to Cm in our tests, with or without rVV10, it missed over 50 measured formation enthalpies by 0.07 to 0.08 eV per atom and 147 volumes by 2.2% on average. Its competing phases and elements may have used any of our builds. Put on one zero, their energies agreed within 0.13 meV per atom in nine of ten, but about one magnetic run in fifty ended in another state."}, "notes": ["A learned potential took the relaxation's first steps, and DFT finished it. No distortion of lower symmetry was looked for, except any that an order of spins or orbitals brings, so the crystal may be unstable against one.", "The values with spin–orbit coupling rest on a further run, with no atom moved. All the others leave it out. With Pa to Cm we haven't tested the coupling's effect on the formation energy against measurement, and it can differ much between functionals and between programs.", "The hull is built from a list of measured and predicted phases of these elements, in the same method. Most of those were relaxed by a learned potential and then loosely by DFT, which in a few left the potential's cell as it was.", "In our tests the cohesive energies of 22 transition metals missed by 0.4 eV per atom on average, and a compound carries its elements' errors in proportion.", "In our tests the cohesive energies of Th to Cm missed by up to 1 eV per atom.", "A label such as O1 counts that element's sites, in the structure's order.", "The formation energy is relative to hcp Y (ferromagnetic in r²SCAN, unlike the real metal; the moments lower that metal by about 40 meV per Y atom), α-U and O₂ molecules.", "Our list of phases has no other structure of this formula, so none was compared.", "Uranium has no stable isotope, so this crystal is radioactive.", "Where empty 5f levels set the gap, that in r²SCAN can be far narrower than a hybrid functional's, and we haven't tested it against measurement."], "values": {"formation_energy_eV_per_atom": -3.741, "energy_above_hull_meV_per_atom": 0, "cohesive_energy_eV_per_atom": 7.16, "band_gap_eV": 1.89, "gap_is_direct": false, "least_direct_gap_eV": 1.98, "density_g_per_cm3": 7.57, "volume_Å3_per_atom": 12.48, "magnetic_order": "none", "formation_energy_with_spin_orbit_eV_per_atom": -3.767, "band_gap_with_spin_orbit_eV": 1.82, "least_direct_gap_with_spin_orbit_eV": 1.91, "dimensions_of_bonding": 3, "is_polar": false, "nearest_neighbours_Å": {"U–O": 2.15, "Y–O": 2.33}, "neighbours": {"Y": "8 O (2 at 2.33, 2 at 2.34 and 4 at 2.36 Å) [YO₈ cube]", "U": "8 O (4 at 2.15 and 4 at 2.28 Å) [UO₈ cube]", "O1": "2 U at 2.28 Å and 2 Y at 2.33 Å", "O2": "1 U at 2.15 Å and 3 Y (1 at 2.34 and 2 at 2.36 Å)"}, "shortest_distances_of_other_pairs_Å": {"Y–Y": 3.68, "Y–U": 3.69, "U–U": 3.82}, "lowest_mixture_of_other_formulas": [{"formula": "Y9U5O28", "space_group": "P-1", "share_of_atoms": 0.667, "formation_energy_eV_per_atom": -3.75, "structure_is_from": "the Materials Project"}, {"formula": "Y10U4O27", "space_group": "P1", "share_of_atoms": 0.325, "formation_energy_eV_per_atom": -3.746, "structure_is_from": "the Materials Project"}, {"formula": "O2", "space_group": "C2/m", "share_of_atoms": 0.008, "formation_energy_eV_per_atom": -0.028, "structure_is_from": "the Materials Project"}], "energy_above_that_mixture_meV_per_atom": -22}, "structure": {"cell": {"a": 3.818, "b": 5.324, "c": 11.053}, "sites": [["Y", "4i", 0, 0, 0.3335], ["U", "2a", 0, 0, 0], ["O", "4h", 0, 0.2672, 0.5], ["O", "8l", 0, 0.241, 0.1563]], "relaxed_in": "r²SCAN", "before_relaxation": {"source": "a calculated one from the Alexandria database", "space_group": "Immm", "cell": {"a": 3.852, "b": 5.367, "c": 11.129}, "sites": [["Y", "4i", 0, 0, 0.3337], ["U", "2a", 0, 0, 0], ["O", "4h", 0, 0.268, 0.5], ["O", "8l", 0, 0.2409, 0.156]]}}, "notes_on_the_results": {"notes": ["Through its 8 O, Y shares edges with 7 Y and 5 U. Through its 8 O, U shares edges with 10 Y and 2 U.", "The relaxed crystal is itself among the listed phases, one built by analogy.", "No moments survive from a start with parallel spins.", "The band gap is indirect, from a point near k = (0.38, 0, 0) to the zone-boundary point k = (0.5, 0, 0.5). The least direct gap lies at a point near k = (0.44, 0, 0.18). Here k is in the reciprocal axes of the conventional cell."]}, "run_times": {"relaxation_and_ground_state": ["The learned potential PET-OMat, first guess at the structure, which DFT may not use (9 atoms): 15 s on 4 vCPUs (AMD EPYC).", "r²SCAN single point, 3 runs (9 atoms): from 6 s (48 k-points) to 11 s (320 k-points) on 4 vCPUs, summing to 27 s.", "r²SCAN relaxation (9 atoms, 96 k-points, 9 steps): 41 s on 4 vCPUs (Intel Xeon).", "r²SCAN single point with band energies, 2 runs (9 atoms, 72 k-points): 9 s (bands at 29 k-points) and 14 s (bands at 110 k-points) on 4 vCPUs (Intel Xeon).", "r²SCAN+SOC single point with band energies (9 atoms, 48 k-points, bands at 13 k-points): 11 s on 4 vCPUs (AMD EPYC).", "Together these used 7.8 vCPU-minutes."]}}